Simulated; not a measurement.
{"material": "amorphous SiO₂/largely crystalline HfO₂ with an oxide layer of W", "family": "dipole layers between amorphous silica and largely crystalline hafnia", "design": {"dopant": "W", "codopant": null, "share": 50}, "added_cations_1e14_per_cm2": {"W": 7.26}, "method": "Learned potentials made this structure. NEP89 quenched the two films, and PET-MAD relaxed them, and then, with every mass set to 25 u, melted the middle of the stack at 5000 K, held it at 3200 K for 4.5 ps, cooled it to 1400 K in 9 ps and then to 100 K, and relaxed it. r²SCAN at 500 eV (PAW, Γ point, dipole correction) then relaxed it for up to 12 steps, towards 0.12 eV/Å. Atoms tagged 0 stayed where the potentials put them, and those tagged 2 moved as one body. The undoped stacks' and crystalline oxides' values were calculated beforehand in the DFT code, with the same PAW files. A threshold shift is the vacuum step of a blank, which is the same stack with a layer of HfO₂, less this stack's.", "check_against_measurements": "This method missed its check: for six elements, differences between mean shifts were 0.32 V off, where 0.25 was allowed and predicting no change gives 0.44. That supports a large change's direction, and not its size. The other quantities are unchecked. No measured shift was compared for W.", "limits": "There is no silicon channel, gate metal or fixed charge, and the layer was put at the interface by hand. The potentials have no explicit long-range electrostatics. PET-MAD's energies favour large dipoles more than r²SCAN's do, so it probably exaggerates differences between layers. The slab's free faces can set its gap. The melt's height is fixed by an assumed volume for each oxide, which the added thickness mostly repeats.", "note": "This is one small glass. Its step scatters from glass to glass by 0.6 to 1.2 V, depending on the layer, so only the mean of many is a prediction. A state's shares are as the DFT code divides it among the atoms, and another division would give other shares.", "zero_of_the_shifts": "The blank only adds HfO₂ to HfO₂, which should shift nothing, yet its vacuum step lies 0.26 ± 0.05 V from that of the stack with no layer, for an unknown cause. So the zero of these shifts is unsure by about that much, and those from the blank were mostly more negative than the measured ones. This layer's mean shift is negative from the blank and positive from the stack with no layer, so the calculation doesn't show which way it moves a threshold.", "threshold_shift_of_all_cells_V": {"mean": -0.239, "standard_error": 0.08, "cells": 127, "mean_from_the_stack_with_no_layer": 0.022}, "r2SCAN": {"vacuum_step_hafnia_less_silica_eV": -1.737, "slab_gap_eV": 2.496, "highest_filled_state_shares": {"Si": 0.0, "O": 0.95, "Hf": 0.05, "W": 0.0}, "lowest_empty_state_shares": {"Si": 0.0, "O": 0.39, "Hf": 0.03, "W": 0.58}, "threshold_shift_V": 0.318, "largest_force_left_eV_per_angstrom": 0.309, "dopants": {"W": {"effective_coordination_number": 4.4, "oxygen_bond_angstrom": 1.831, "share_of_its_oxygens_on_Si": 0.09, "share_of_its_oxygens_on_Hf": 0.62}}, "Si_O_Si_bridges": 46, "oxygens_on_one_Si": 4, "O_O_bonds": 0}, "structure_from_the_learned_potentials": {"cell_angstrom": [10.5, 10.5, 31.0], "elements": "Si O O Si Si Si Si O O Si Si O Si O O O O O O Si O O Si O O O O Si O Si O Si O O O O O O Si O O O Si O Si O Si Si O Si O Si Si O O Si O O O O O O O Si O Si O O O O O O O O O Hf Hf Hf O O O Hf O Hf O Hf O Hf Hf Hf O O O Hf O O Hf Hf O O Hf Hf O O O Hf O O Hf O O Hf O O O O O Hf Hf O O Hf O O Hf O O Hf Hf O O O O O O O O O O O Hf O O O W O O O O W O O O W O O O O O O O O O O O O W O W O W W W O O O", "tags": "00011000001101010111011001100101111101110100111110001101111001001010101012121222221222212211211211212121112211121121212211221222211121121121112211111111111111111111111111111111", "positions_angstrom": [[0.76, 0.581, 6.019], [4.452, 4.374, 8.185], [8.65, 3.185, 6.908], [3.974, 3.587, 12.306], [9.546, 5.043, 10.573], [4.683, 7.5, 6.719], [5.706, 1.906, 6.112], [0.191, 9.733, 6.726], [2.17, 0.05, 5.367], [8.631, 1.666, 6.319], [5.878, 8.384, 9.94], [4.487, 7.657, 10.424], [9.533, 9.768, 7.868], [0.295, 4.79, 14.01], [4.379, 6.017, 6.106], [0.23, 4.366, 11.477], [1.183, 1.844, 6.944], [1.732, 0.382, 11.141], [8.038, 4.862, 11.208], [8.078, 1.465, 11.887], [5.341, 3.475, 5.847], [5.639, 9.826, 9.157], [7.142, 3.621, 11.79], [3.704, 10.429, 7.622], [3.813, 7.754, 8.074], [4.386, 10.18, 11.993], [9.96, 6.622, 10.405], [9.352, 4.511, 7.512], [2.787, 3.875, 6.208], [1.158, 5.042, 12.645], [4.206, 8.718, 5.728], [9.974, 4.503, 15.349], [10.285, 10.066, 9.301], [8.777, 7.207, 13.8], [5.695, 4.106, 16.801], [7.019, 0.451, 12.59], [7.197, 1.58, 5.569], [6.594, 8.787, 11.32], [3.271, 4.289, 9.306], [7.225, 2.311, 10.731], [8.646, 0.603, 7.562], [3.872, 3.816, 10.674], [1.56, 3.396, 7.156], [2.054, 3.38, 8.701], [3.195, 7.312, 9.51], [2.675, 4.518, 12.764], [0.643, 7.523, 11.096], [3.317, 0.79, 11.37], [1.836, 8.015, 10.061], [7.62, 7.162, 7.867], [9.89, 1.242, 5.326], [4.726, 0.668, 8.652], [5.926, 9.788, 12.372], [3.489, 2.024, 12.378], [8.622, 8.436, 7.864], [0.181, 10.347, 10.864], [6.892, 7.237, 9.327], [3.923, 1.214, 9.912], [5.642, 3.929, 12.344], [9.582, 4.357, 9.108], [0.354, 4.46, 6.877], [0.037, 8.923, 11.63], [4.675, 0.869, 5.392], [4.265, 4.461, 6.561], [9.515, 0.831, 11.484], [3.661, 10.243, 5.996], [2.694, 5.786, 9.48], [8.454, 5.859, 7.283], [1.24, 6.636, 12.314], [5.608, 1.663, 7.729], [8.129, 2.794, 12.859], [6.298, 7.531, 6.98], [1.044, 8.552, 18.645], [6.628, 1.546, 25.672], [7.502, 6.755, 19.665], [5.19, 1.545, 24.146], [6.217, 4.953, 20.448], [10.446, 5.04, 24.142], [6.302, 10.294, 23.859], [9.073, 5.039, 25.61], [3.777, 6.8, 23.667], [10.44, 1.544, 24.143], [9.119, 8.086, 17.342], [5.188, 8.546, 24.152], [3.775, 10.298, 23.664], [7.776, 10.293, 25.244], [9.035, 3.285, 23.659], [3.512, 6.922, 21.556], [7.778, 6.792, 25.244], [7.779, 3.29, 25.242], [2.446, 6.56, 19.767], [4.982, 4.94, 22.061], [3.817, 8.55, 25.624], [0.894, 5.113, 20.421], [7.72, 5.102, 21.717], [9.028, 6.795, 23.659], [3.401, 10.497, 21.552], [9.081, 10.217, 21.574], [1.376, 8.545, 25.671], [10.188, 5.081, 22.078], [2.526, 6.795, 25.248], [8.937, 3.206, 21.496], [6.311, 3.293, 23.851], [10.04, 1.478, 22.0], [0.629, 5.265, 18.234], [3.432, 3.32, 21.546], [1.062, 3.292, 23.851], [6.634, 5.041, 25.672], [4.932, 0.03, 18.013], [9.145, 10.092, 19.384], [3.072, 4.055, 16.87], [2.527, 3.292, 25.245], [2.287, 3.72, 19.552], [2.578, 8.712, 21.3], [1.055, 6.794, 23.858], [5.022, 8.503, 21.933], [1.053, 10.296, 23.858], [8.832, 6.884, 21.575], [2.523, 10.296, 25.248], [9.069, 8.544, 25.614], [10.056, 6.633, 20.012], [6.118, 8.283, 20.231], [3.818, 1.545, 25.62], [3.784, 3.291, 23.663], [9.157, 6.23, 18.249], [6.303, 6.795, 23.86], [1.382, 5.042, 25.671], [10.44, 8.545, 24.144], [5.195, 5.042, 24.147], [1.933, 0.809, 15.011], [8.386, 9.438, 15.398], [7.698, 8.617, 21.494], [9.025, 10.295, 23.657], [5.033, 1.516, 21.958], [7.583, 1.24, 21.409], [6.629, 8.544, 25.674], [2.377, 1.642, 21.744], [6.176, 1.909, 15.636], [1.376, 1.548, 25.673], [7.307, 3.16, 20.145], [7.518, 3.077, 16.929], [4.484, 8.665, 18.854], [3.822, 5.043, 25.616], [9.069, 1.539, 25.617], [4.698, 2.88, 15.922], [2.871, 9.786, 17.413], [6.144, 1.744, 18.374], [8.608, 1.318, 17.303], [0.557, 8.313, 14.838], [6.085, 1.649, 20.297], [7.017, 9.698, 17.472], [2.675, 7.019, 17.022], [10.148, 3.566, 20.04], [8.87, 10.07, 17.642], [6.292, 10.29, 19.854], [4.087, 0.758, 19.761], [3.77, 1.515, 16.838], [4.924, 3.292, 20.139], [4.998, 6.566, 20.18], [2.41, 5.073, 21.81], [0.438, 3.622, 16.317], [10.152, 8.561, 22.04], [4.994, 9.673, 16.112], [1.384, 1.893, 17.877], [9.727, 5.999, 16.093], [0.111, 10.265, 16.831], [6.503, 8.934, 15.529], [8.555, 3.759, 15.402], [9.5, 7.774, 15.241], [6.574, 7.301, 16.01], [2.632, 7.913, 18.471], [1.63, 3.756, 17.794], [1.77, 0.524, 16.68], [4.201, 3.394, 14.338], [8.108, 4.605, 18.046], [5.977, 8.948, 13.783]]}, "structure_after_r2SCAN": {"cell_angstrom": [10.5, 10.5, 31.0], "elements": "Si O O Si Si Si Si O O Si Si O Si O O O O O O Si O O Si O O O O Si O Si O Si O O O O O O Si O O O Si O Si O Si Si O Si O Si Si O O Si O O O O O O O Si O Si O O O O O O O O O Hf Hf Hf O O O Hf O Hf O Hf O Hf Hf Hf O O O Hf O O Hf Hf O O Hf Hf O O O Hf O O Hf O O Hf O O O O O Hf Hf O O Hf O O Hf O O Hf Hf O O O O O O O O O O O Hf O O O W O O O O W O O O W O O O O O O O O O O O O W O W O W W W O O O", "tags": "00011000001101010111011001100101111101110100111110001101111001001010101012121222221222212211211211212121112211121121212211221222211121121121112211111111111111111111111111111111", "positions_angstrom": [[0.76, 0.581, 6.019], [4.452, 4.374, 8.185], [8.65, 3.185, 6.908], [4.054, 3.65, 12.171], [9.628, 5.084, 10.567], [4.683, 7.5, 6.719], [5.706, 1.906, 6.112], [0.191, 9.733, 6.726], [2.17, 0.05, 5.367], [8.631, 1.666, 6.319], [5.884, 8.389, 9.978], [4.492, 7.642, 10.432], [9.533, 9.768, 7.868], [0.514, 4.948, 14.049], [4.379, 6.017, 6.106], [0.327, 4.44, 11.495], [1.183, 1.844, 6.944], [1.771, 0.453, 11.16], [8.135, 4.955, 11.255], [8.136, 1.56, 11.835], [5.341, 3.475, 5.847], [5.638, 9.83, 9.193], [7.213, 3.714, 11.788], [3.704, 10.429, 7.622], [3.813, 7.754, 8.074], [4.412, 10.227, 12.036], [10.045, 6.659, 10.378], [9.352, 4.511, 7.512], [2.787, 3.875, 6.208], [1.295, 5.131, 12.635], [4.206, 8.718, 5.728], [10.334, 4.747, 15.479], [10.298, 10.091, 9.296], [8.963, 7.351, 13.916], [6.079, 4.357, 16.908], [7.059, 0.526, 12.445], [7.197, 1.58, 5.569], [6.555, 8.755, 11.396], [3.254, 4.32, 9.263], [7.328, 2.455, 10.687], [8.646, 0.603, 7.562], [3.928, 3.828, 10.585], [1.56, 3.396, 7.156], [2.054, 3.38, 8.701], [3.207, 7.328, 9.506], [2.822, 4.578, 12.75], [0.702, 7.59, 11.071], [3.362, 0.841, 11.395], [1.871, 8.084, 10.021], [7.62, 7.162, 7.867], [9.89, 1.242, 5.326], [4.726, 0.668, 8.652], [5.962, 9.853, 12.4], [3.59, 2.101, 12.39], [8.622, 8.436, 7.864], [0.222, 10.407, 10.848], [6.902, 7.258, 9.338], [3.951, 1.234, 9.922], [5.685, 3.997, 12.325], [9.582, 4.357, 9.108], [0.354, 4.46, 6.877], [0.087, 8.981, 11.618], [4.675, 0.869, 5.392], [4.265, 4.461, 6.561], [9.577, 0.924, 11.454], [3.661, 10.243, 5.996], [2.677, 5.806, 9.487], [8.454, 5.859, 7.283], [1.365, 6.713, 12.265], [5.608, 1.663, 7.729], [8.146, 2.852, 12.868], [6.298, 7.531, 6.98], [1.345, 8.098, 18.139], [7.055, 1.808, 25.846], [7.928, 7.034, 19.856], [5.617, 1.807, 24.32], [6.631, 5.213, 20.635], [10.873, 5.302, 24.316], [6.73, 10.556, 24.033], [9.5, 5.301, 25.784], [4.204, 7.062, 23.841], [10.867, 1.806, 24.317], [9.296, 8.336, 17.41], [5.615, 8.808, 24.326], [4.202, 10.56, 23.838], [8.203, 10.555, 25.418], [9.462, 3.546, 23.833], [3.884, 7.236, 21.729], [8.205, 7.054, 25.418], [8.206, 3.551, 25.416], [2.885, 6.841, 19.906], [5.421, 5.139, 22.248], [4.244, 8.812, 25.798], [1.301, 5.368, 20.597], [8.142, 5.345, 21.889], [9.456, 7.056, 23.834], [3.806, 10.735, 21.752], [9.472, 10.47, 21.761], [1.803, 8.807, 25.845], [10.612, 5.35, 22.248], [2.953, 7.056, 25.423], [9.336, 3.446, 21.662], [6.738, 3.555, 24.025], [10.446, 1.727, 22.174], [1.033, 5.477, 18.419], [3.856, 3.587, 21.72], [1.489, 3.554, 24.025], [7.061, 5.303, 25.846], [5.276, 0.237, 18.22], [9.459, 10.274, 19.501], [3.479, 4.211, 17.163], [2.954, 3.554, 25.419], [2.65, 3.922, 19.751], [2.897, 8.986, 21.553], [1.482, 7.056, 24.032], [5.386, 8.834, 22.095], [1.48, 10.557, 24.032], [9.24, 7.143, 21.734], [2.95, 10.558, 25.422], [9.496, 8.806, 25.788], [10.48, 6.897, 20.18], [6.523, 8.545, 20.405], [4.246, 1.807, 25.794], [4.211, 3.553, 23.837], [9.637, 6.558, 18.37], [6.73, 7.057, 24.034], [1.809, 5.304, 25.845], [10.867, 8.807, 24.318], [5.622, 5.304, 24.321], [2.251, 0.865, 15.248], [8.574, 9.659, 15.448], [8.089, 8.882, 21.695], [9.452, 10.557, 23.831], [5.478, 1.803, 22.131], [7.999, 1.493, 21.546], [7.056, 8.806, 25.848], [2.819, 1.902, 21.968], [6.497, 2.057, 15.88], [1.803, 1.81, 25.847], [7.715, 3.414, 20.275], [7.867, 3.387, 17.112], [4.902, 8.871, 19.035], [4.249, 5.305, 25.79], [9.496, 1.801, 25.791], [5.024, 3.036, 16.194], [3.09, 9.957, 17.854], [6.474, 2.014, 18.535], [8.936, 1.567, 17.478], [0.714, 8.584, 14.825], [6.482, 1.907, 20.452], [7.28, 9.975, 17.546], [3.59, 7.035, 17.114], [10.549, 3.812, 20.221], [9.136, 10.315, 17.771], [6.707, 10.554, 19.989], [4.496, 1.002, 19.974], [4.028, 1.653, 17.094], [5.324, 3.556, 20.285], [5.422, 6.835, 20.445], [2.838, 5.36, 21.968], [0.893, 3.951, 16.421], [10.55, 8.82, 22.202], [5.169, 9.858, 16.32], [1.593, 2.106, 18.033], [10.097, 6.26, 16.191], [0.432, 10.424, 17.065], [6.683, 9.192, 15.64], [8.936, 3.957, 15.57], [9.694, 8.01, 15.309], [6.773, 7.554, 16.088], [3.066, 7.981, 18.42], [1.974, 3.947, 17.994], [2.1, 0.698, 16.925], [4.41, 3.43, 14.65], [8.571, 4.925, 18.16], [6.1, 9.203, 13.905]]}, "run_times": ["melt and quench of 2 cells with the learned potential PET-MAD, 64 runs (176 atoms): 2,266 to 5,828 s each on 4 vCPUs (AMD EPYC, Intel Xeon).", "r²SCAN relaxation, 126 runs (176 atoms): 113 to 816 s each on 16 vCPUs (AMD EPYC, Intel Xeon).", "HSE06 single point, 4 runs (176 atoms): 574 to 992 s each on 16 vCPUs (AMD EPYC, Intel Xeon).", "r²SCAN relaxation (176 atoms): 554 s on 16 vCPUs (AMD EPYC)."]}